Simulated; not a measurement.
{"property": "binding of a point defect to a dislocation", "host": "InP", "host_structure": "zinc-blende", "dislocation": "perfect 60° dislocation", "burgers_vector": "1/2⟨110⟩, 4.18 Å long", "line": "⟨110⟩", "glide_plane": "{111}", "core": "P core", "form": "glide set, with a 5/7 ring and a single period (rings as seen along the line)", "defect": "As in place of P", "series": ["Substitutes for P, and its vacancy, at the perfect 60° dislocation (P core) in InP, by defect", "As in place of P at the dislocations of InP, by dislocation"], "definition": "The defect's energy in the perfect crystal less that at its best place found at the core, each over the same cell without it, so that a positive value means attraction. The defect is defined by the atoms added and removed, and may take any shape. The main value has the Fermi level 63% of the way up each method's own gap, which is about as near to the middle as the clean cores stay neutral in HSE06, and on each side the charge that HSE06 makes stable there, among those found. The cores' own bands keep their filling.", "cell": "A periodic cell of 576 atoms, 16.7 Å long along the line, has two straight dislocations of opposite sign. Each lies 20 Å from the nearest other, and the cell was strained to cancel its mean stress, except along the line. They were begun undissociated, and the cell is too small for widely split partials. The two cores are chemically unlike, and can carry opposite charges, which shifts each one's electrostatic potential. One dislocation takes the defect.", "method": "Plane-wave PAW DFT in our DFT code, at 0 K, with no vibrations or spin–orbit coupling. Every run has a cutoff of 330 eV (the middle of its fade, and below the program's default for many elements) and Gaussian smearing of 0.01 eV. r²SCAN relaxed the structures, at its own lattice. The values in HSE06 and a dielectric-dependent r²SCAN hybrid (10.3% exact exchange, which is 1/ε∞ in r²SCAN) are single points on those. Each supercell's energy follows our DFT code's search for lower electronic states, magnetic ones included. The reference is a perfect supercell of 576 atoms with the same length along the line. Forces are under 0.02 eV/Å, at the k-point (¼, ¼, ¼). Charged cells have Kumagai and Oba's correction, with r²SCAN's static permittivity (a mean of 12.7), and the two cells are aligned by the potential at the atoms farthest from the cores. A charge counts only where our own test finds its carriers bound to the defect, and not spread through the cell or along a core. A carrier that only a hybrid's own relaxation would trap is missed.", "search": "At the core the learned potential PET-MAD made 57 relaxations, from unlike sites and from random leaps. At each charge of the main search another learned potential relaxed 37 starts. DFT relaxed 22 structures: the lowest of those and some sites picked for their strain or bonding, and at other charges its own lowest and some with a bond opened. The perfect crystal was searched likewise, with 3 in DFT.", "known_errors": "This kind of calculation missed its small check against measurements. In Si, r²SCAN binds neutral O 44% and neutral B 90% more strongly than measured, and neutral Au 53% more weakly, though measurements average over sites. A weaker check of sites, mostly against images of nitride alloys, passed with 9 of 10: in eight cases in GaN, AlN and diamond (four from one experiment) r²SCAN puts the solute on the observed side of the core, as its size alone would, and in GaN it picks the dislocation that gathers more Al, but not the one that gathers more Mg. Binding energies in other hosts, and the charge levels, are unchecked. In 15 repeats, a cell with 1.8 times the atoms changed r²SCAN's binding by 0.025 eV (3%) on average, and by up to 0.08 eV (20%) for a charged dopant in GaAs. In 5, a longer line changed it by 0.016 eV (1%) on average. In 29 random cases, two searches from different seeds, one twice as wide and neither with exchanges of atoms, gave main values within 0.05 eV in 25. For a vacancy and an interstitial in SiC they differed by 0.6 and 0.7 eV (19 and 66%). In 6 cases the energy at some charge differed by over 0.1 eV, so the other charges and the levels are less sure. On 67 bindings in 14 semiconductors, r²SCAN in VASP differed by 0.024 eV (2%) on average, and at most by 0.18 eV (43%), for Cu in InP. That leaves out five in which VASP ended in another spin state, and those in which it gave no value. In 58 tests of r²SCAN, PBEsol and RPBE on small cells, these settings gave forces within 0.5% of those at 600 eV with the default cores.", "charge": {"at_the_core": 0, "in_the_perfect_crystal": 0}, "binding_energy_eV": {"r²SCAN": 0.13, "HSE06": 0.13, "dielectric-dependent r²SCAN hybrid": 0.13}, "agreement": "All find attraction. They span 0.00 eV, or 0% of their mean size.", "second_code": {"about": "r²SCAN single points on the same structures and k-points, in VASP at 520 eV with its own PAW files and from the same starting moments, with the charge 0 on both sides.", "binding_eV": {"VASP": 0.2, "our DFT code": 0.13}}, "by_charge": {"+2": {"r²SCAN at the core": "4 In at 2.64–2.68 Å, 0.0 μB, but not stable while the clean core is neutral, so the core itself may hold these carriers", "r²SCAN in the perfect crystal": "leaves holes in a band"}, "+1": {"r²SCAN at the core": "4 In at 2.64–2.68 Å, 1.0 μB, but not stable while the clean core is neutral, so the core itself may hold these carriers", "r²SCAN in the perfect crystal": "not calculated"}, "0": {"r²SCAN at the core": "4 In at 2.64–2.74 Å, 0.0 μB", "r²SCAN in the perfect crystal": "4 In at 2.62 Å, 0.0 μB", "binding_eV": {"r²SCAN": 0.13, "HSE06": 0.13}}, "−2": {"r²SCAN at the core": "leaves electrons in a band", "r²SCAN in the perfect crystal": "leaves electrons in a band"}}, "charge_levels": {"about": "Transitions between the charges that count, in eV above the perfect crystal's valence edge, so with no shallow, hydrogen-like ones. HSE06 has only the charges that r²SCAN makes stable, or nearly so, in or near its gap, at the core or in the crystal. The core's are given only within the window in which the clean core stays neutral, as judged by the clean array's bands and by opening or forming a bond to trap two carriers, with like trials of one.", "r²SCAN": {"crystal's_gap": 1.03, "in_the_perfect_crystal": "none found", "window": [0.53, 0.89], "at_the_core": "none found", "binding_eV_with_the_Fermi_level_at_the_window's_ends": [0.13, 0.13]}, "HSE06": {"crystal's_gap": 1.36, "in_the_perfect_crystal": "none found", "window": [0.81, 1.2], "at_the_core": "none found", "binding_eV_with_the_Fermi_level_at_the_window's_ends": [0.13, 0.13]}}, "by_place": {"about": "r²SCAN's binding at each unlike place that it relaxed, with the charge 0 there and in the perfect crystal.", "columns": ["x from the core's middle (Å)", "y", "the clean site's volume (% over the crystal's)", "nearest atoms", "binding (eV)"], "rows": [[-1.2, 3.6, 6.7, "4 In at 2.64–2.74 Å", 0.13], [2.7, 3.5, 5.6, "4 In at 2.64–2.68 Å", 0.11], [1.0, 0.1, 1.0, "1 P + 2 In at 2.34–2.62 Å", 0.03], [11.0, 10.5, -0.1, "4 In at 2.62 Å", 0.0, "between the dislocations"], [-1.0, 0.0, -9.4, "1 P + 3 In at 2.33–2.65 Å", -0.1], [2.7, 3.5, 5.6, "4 In at 2.64–2.68 Å", -0.3], [4.4, 0.1, -1.2, "4 In at 2.60–2.78 Å", -0.35], [1.2, -0.4, 1.0, "1 P + 2 In at 2.29–2.60 Å", -0.49]]}, "structures_in_r²SCAN": {"about": "Of the main states. Atoms are given in Å from the guest, with z along the line, and at the core y normal to {111}. The crystal's nearest neighbours are 2.56 Å apart. A Löwdin charge depends on its basis, and suits only a comparison of the two places.", "clean_core": {"period_ang": 4.18, "in_8.35_ang_of_line": {"rings_of_3_4_5_or_7_atoms": {"5": 2, "7": 6}, "atoms_without_their_four_usual_neighbours": {"P bonded to 2 In and 1 P": 2, "P bonded to 3 In and 1 P": 2}}, "shortest_and_longest_bonds_ang": {"In–P": [2.49, 2.72], "P–P": [2.21, 2.21]}, "least_and_greatest_bond_angle_deg": [83, 136]}, "at_the_core": {"ang_from_the_core's_middle": 3.8, "side": "away from the extra half-plane (stretched)", "clean_site's_Voronoi_volume_percent_over_the_crystal's": 6.7, "clean_site's_neighbours": {"In": 4}, "electron's_potential_energy_at_the_clean_site_over_the_far_atoms'_eV": -0.12, "nearest_atoms": "4 In at 2.64–2.74 Å", "ang_off_its_site": 0.02, "host_atoms_that_moved_over_0.3_bonds": 0, "Lowdin_charge_e": -0.25, "moment_added_to_the_cell_muB": 0.0, "atoms": ["As 0.00 0.00 0.00", "In -1.27 0.92 2.13", "In -1.27 0.92 -2.13", "In -0.69 -2.57 -0.03", "In 2.64 0.74 0.09", "P -0.02 0.01 -4.19", "P -0.02 0.01 4.19", "P 0.29 -3.64 2.10", "P 0.30 -3.64 -2.09", "P 2.56 3.38 0.06", "P -1.13 3.50 2.10", "P -1.13 3.51 -2.10", "P 2.19 -3.52 -0.95", "P -3.77 0.10 2.07", "P -3.77 0.10 -2.13", "P 3.93 -0.05 -1.99", "P 3.93 -0.05 2.21"]}, "in_the_perfect_crystal": {"nearest_atoms": "4 In at 2.62 Å", "ang_off_its_site": 0.0, "host_atoms_that_moved_over_0.3_bonds": 0, "Lowdin_charge_e": -0.26, "moment_added_to_the_cell_muB": 0.0, "relaxation_volume_from_the_cell's_pressure_ang3": 5.1, "atoms": ["As 0.00 0.00 0.00", "In -1.24 0.87 -2.14", "In -1.24 0.87 2.14", "In 0.00 -2.62 0.00", "In 2.47 0.88 0.00", "P 0.00 0.00 4.19", "P 0.00 0.00 -4.19", "P 3.63 0.00 2.10", "P 1.21 -3.43 2.10", "P 3.63 0.00 -2.10", "P 1.21 -3.43 -2.10", "P 2.42 3.43 0.00", "P -1.21 3.43 2.10", "P -2.43 -3.42 0.00", "P -1.21 3.43 -2.10", "P -3.64 0.00 2.10", "P -3.64 0.00 -2.10"]}}, "run_times": ["r²SCAN relaxation of the host alone in the dipole's cell, with a search for lower electronic states, in our DFT code (576 atoms): 53 s on one H200.", "a search of a defect's sites and shapes, with the learned potential PET-MAD, 2 runs (576 atoms): 172 to 280 s each on 16 vCPUs (AMD EPYC, AMD EPYC 9755).", "r²SCAN relaxation of the defect in the dipole's cell, with a search for lower electronic states, in our DFT code, 22 runs (576 atoms): 55 to 448 s each on one H100.", "relaxations with a learned potential, and not DFT, 7 runs (576 atoms): 4 to 11 s each on one shared H100.", "r²SCAN relaxation of the host after the guest has left, in the dipole's cell, with a search for lower electronic states, in our DFT code, 5 runs (576 atoms): 52 to 72 s each on one H100.", "HSE06 single point of the defect in the dipole's cell, with a search for lower electronic states, in our DFT code, 2 runs (576 atoms): 132 to 139 s each on one H100.", "HSE06 single point of the host alone in the dipole's cell, with a search for lower electronic states, in our DFT code (576 atoms): 116 s on one H100.", "r²SCAN relaxation of carriers that the clean core traps, in the dipole's cell, with a search for lower electronic states, in our DFT code (576 atoms): 379 s on one H200.", "HSE06 single point of carriers that the clean core traps, in the dipole's cell, with a search for lower electronic states, in our DFT code (576 atoms): 240 s on one H200.", "r²SCAN relaxation of carriers that the clean core traps, in the dipole's cell, with a search for lower electronic states, in our DFT code, 7 runs (576 atoms): 55 to 415 s each on one H100.", "HSE06 single point of carriers that the clean core traps, in the dipole's cell, with a search for lower electronic states, in our DFT code, 2 runs (576 atoms): 127 to 142 s each on one H100.", "dielectric-dependent r²SCAN hybrid single point of the defect in the dipole's cell, with a search for lower electronic states, in our DFT code (576 atoms): 174 s on one H100.", "dielectric-dependent r²SCAN hybrid single point of the host alone in the dipole's cell, with a search for lower electronic states, in our DFT code (576 atoms): 153 s on one H100.", "r²SCAN relaxation of the host alone in the perfect supercell, with a search for lower electronic states, in our DFT code (576 atoms): 46 s on one H100.", "r²SCAN relaxation of the defect in the perfect supercell, with a search for lower electronic states, in our DFT code, 3 runs (576 atoms): 51 to 70 s each on one H200.", "HSE06 single point of the defect in the perfect supercell, with a search for lower electronic states, in our DFT code (576 atoms): 125 s on one H200.", "HSE06 single point of the host alone in the perfect supercell, with a search for lower electronic states, in our DFT code (576 atoms): 111 s on one H200.", "dielectric-dependent r²SCAN hybrid single point of the defect in the perfect supercell, with a search for lower electronic states, in our DFT code (576 atoms): 171 s on one H200.", "dielectric-dependent r²SCAN hybrid single point of the host alone in the perfect supercell, with a search for lower electronic states, in our DFT code (576 atoms): 148 s on one H200."]}